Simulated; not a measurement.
{"formula": "Sr24Ta8O43", "space_group": "P1", "property": "Bader charges", "method": {"name": "r²SCAN, with Bader's analysis of the density", "program": "our DFT code", "known_error": "In our tests on over 100 crystals, our DFT code's and VASP's mean charges of an element differed by 0.01 e in the median, and by about 0.3 e at most, in perchlorates, where our DFT code's match a calculation with all the electrons."}, "notes": ["Sites are numbered by element in the order of the structure's list, and are given only where an element's atoms differ by 0.05 e or more.", "A Bader charge is not an oxidation state: in a salt it's usually smaller, and in an alloy it also counts how the atoms share the space.", "Our own script averages the atoms' charges, and gives any maximum of the density on a bond between two like atoms of a non-metal or metalloid to those atoms.", "The values leave out spin–orbit coupling.", "The remaining notes are on the crystal's structure and ground state.", "r²SCAN can choose the wrong magnetic order, or give one to a crystal that really has none."], "caution": "The crystal's structure or ground state is in some doubt; see the notes after the results.", "values": {"mean_charges_e": {"Sr": 1.58, "Ta": 2.79, "O": -1.4}, "charges_of_unlike_sites_e": {"Sr1": 1.61, "Sr2": 1.58, "Sr3": 1.56, "Sr4": 1.62, "Sr5": 1.49, "Sr6": 1.56, "Sr7": 1.59, "Sr8": 1.62, "Sr9": 1.62, "Sr10": 1.6, "Sr11": 1.48, "Sr12": 1.56, "Sr13": 1.6, "Sr14": 1.6, "Sr15": 1.59, "Sr16": 1.6, "Sr17": 1.58, "Sr18": 1.61, "Sr19": 1.55, "Sr20": 1.58, "Sr21": 1.62, "Sr22": 1.59, "Sr23": 1.58, "Sr24": 1.62, "Ta1": 2.85, "Ta2": 2.85, "Ta3": 2.97, "Ta4": 2.98, "Ta5": 2.97, "Ta6": 2.46, "Ta7": 2.42, "Ta8": 2.85, "O1": -1.39, "O2": -1.33, "O3": -1.44, "O4": -1.43, "O5": -1.34, "O6": -1.42, "O7": -1.41, "O8": -1.39, "O9": -1.36, "O10": -1.44, "O11": -1.43, "O12": -1.44, "O13": -1.41, "O14": -1.39, "O15": -1.35, "O16": -1.43, "O17": -1.41, "O18": -1.41, "O19": -1.43, "O20": -1.41, "O21": -1.41, "O22": -1.4, "O23": -1.44, "O24": -1.41, "O25": -1.41, "O26": -1.41, "O27": -1.41, "O28": -1.42, "O29": -1.43, "O30": -1.4, "O31": -1.41, "O32": -1.36, "O33": -1.42, "O34": -1.42, "O35": -1.43, "O36": -1.4, "O37": -1.44, "O38": -1.34, "O39": -1.41, "O40": -1.34, "O41": -1.42, "O42": -1.34, "O43": -1.4}, "mean_basin_volumes_Å3": {"Sr": 17.4, "Ta": 11.5, "O": 15.9}}, "structure": {"cell": {"a": 5.99, "b": 5.97, "c": 38.761, "alpha": 85.66, "beta": 87.1, "gamma": 59.84}, "sites": [["Sr", "1a", 0, 0, 0], ["Sr", "1a", 0.0038, 0.0428, 0.9117], ["Sr", "1a", -0.0065, 0.0887, 0.8241], ["Sr", "1a", 0.1096, 0.1269, 0.6218], ["Sr", "1a", 0.1083, 0.1934, 0.5337], ["Sr", "1a", 0.1135, 0.2363, 0.4448], ["Sr", "1a", 0.2322, 0.3391, 0.1548], ["Sr", "1a", 0.2376, 0.2689, 0.2451], ["Sr", "1a", 0.3469, 0.3874, 0.889], ["Sr", "1a", 0.3536, 0.2967, 0.0613], ["Sr", "1a", 0.3219, 0.4935, 0.7789], ["Sr", "1a", 0.4097, 0.5304, 0.5118], ["Sr", "1a", 0.4588, 0.4213, 0.6838], ["Sr", "1a", 0.4719, 0.6174, 0.408], ["Sr", "1a", 0.5587, 0.6582, 0.1398], ["Sr", "1a", 0.5871, 0.5662, 0.3092], ["Sr", "1a", 0.6811, 0.661, 0.0466], ["Sr", "1a", 0.6628, 0.6962, 0.9573], ["Sr", "1a", 0.6632, 0.7848, 0.7599], ["Sr", "1a", 0.7864, 0.7875, 0.6671], ["Sr", "1a", 0.7854, 0.8189, 0.5758], ["Sr", "1a", 0.7948, 0.9407, 0.3825], ["Sr", "1a", 0.9158, 0.9308, 0.2919], ["Sr", "1a", 0.9088, 0.9557, 0.2028], ["Ta", "1a", 0.0614, 0.1865, 0.7227], ["Ta", "1a", 0.1901, 0.3276, 0.3475], ["Ta", "1a", 0.3339, 0.3486, 0.9769], ["Ta", "1a", 0.4488, 0.4744, 0.5991], ["Ta", "1a", 0.5726, 0.6161, 0.224], ["Ta", "1a", 0.6881, 0.7256, 0.8487], ["Ta", "1a", 0.804, 0.9056, 0.4708], ["Ta", "1a", 0.9591, 0.057, 0.1009], ["O", "1a", -0.0671, 0.6636, 0.5106], ["O", "1a", 0.058, 0.8327, 0.1407], ["O", "1a", 0.0403, 0.3937, 0.0094], ["O", "1a", -0.0777, 0.7368, 0.8114], ["O", "1a", 0.0896, 0.234, 0.3083], ["O", "1a", 0.0887, 0.6741, 0.9505], ["O", "1a", 0.2668, 0.1381, 0.9465], ["O", "1a", 0.0612, 0.5143, 0.7231], ["O", "1a", 0.1707, 0.9629, 0.7629], ["O", "1a", 0.1763, 0.7934, 0.4582], ["O", "1a", 0.1438, 0.5273, 0.6294], ["O", "1a", 0.2227, 0.8, 0.5696], ["O", "1a", 0.3794, 0.2699, 0.5673], ["O", "1a", 0.1955, 0.6522, 0.3485], ["O", "1a", 0.3034, 0.0956, 0.3871], ["O", "1a", 0.2712, 0.6703, 0.2547], ["O", "1a", 0.3263, 0.9143, 0.0864], ["O", "1a", 0.3606, -0.1949, 0.8718], ["O", "1a", 0.3489, 0.946, 0.1951], ["O", "1a", 0.4929, 0.4116, 0.1933], ["O", "1a", 0.424, 0.0387, 0.7063], ["O", "1a", 0.4558, 0.1113, 0.4892], ["O", "1a", 0.4175, 0.5543, 0.0091], ["O", "1a", 0.563, 0.0201, 0.0043], ["O", "1a", 0.5527, 0.1807, 0.3304], ["O", "1a", 0.5886, 0.2699, 0.1141], ["O", "1a", 0.6251, 0.3128, 0.9466], ["O", "1a", 0.607, 0.5452, 0.8145], ["O", "1a", 0.5181, 0.681, 0.6319], ["O", "1a", 0.6665, 0.1453, 0.6261], ["O", "1a", 0.7565, 0.4209, 0.5717], ["O", "1a", 0.7689, 0.7022, 0.4379], ["O", "1a", 0.7262, -0.0124, 0.8716], ["O", "1a", 0.6907, 0.39, 0.7373], ["O", "1a", 0.6542, 0.8188, 0.2559], ["O", "1a", 0.7956, 0.2879, 0.2508], ["O", "1a", 0.7268, 0.1907, 0.4328], ["O", "1a", 0.9274, 0.423, 0.8738], ["O", "1a", 0.8243, 0.5301, 0.3626], ["O", "1a", 0.8679, 0.9543, 0.0617], ["O", "1a", 0.8734, 0.557, 0.1939], ["O", "1a", 0.9617, 0.0907, 0.6837], ["O", "1a", 0.9577, 0.3872, 0.1013]], "relaxed_in": "r²SCAN", "starting_structure": "a calculated one from the Materials Project"}, "ground_state": {"method": "r²SCAN", "program": "our DFT code", "energy_above_hull_meV_per_atom": 39, "magnetic_order": "ferromagnetic", "kind_of_order_is_decided_in_this_method": false}, "notes_on_the_results": {"notes": ["The remaining notes are on the crystal's structure and ground state.", "The crystal's relaxation moved far from the starting structure.", "The magnetic order is undecided, since no order with opposed spins was tried.", "In r²SCAN, a gap as narrow as this crystal's is often half the real one, or less."]}, "run_times": {"this_property": ["Our DFT code, r²SCAN single point with Bader charges (75 atoms, 49 k-points, spin-polarised): 15 min on 16 vCPUs (AMD EPYC)."]}}